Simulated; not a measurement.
{"formula": "LiCdPuO5", "space_group": "C2/c", "property": "electric field gradients and quadrupole couplings", "method": {"name": "r²SCAN+U (U = 1 eV on Pu)", "program": "dft", "known_error": "In our tests on 74 crystals, none a known magnet or with a U, 83 quadrupole couplings lay typically 10% from the measured ones, but small ones can be far off, and in four salts with nearly degenerate d orbitals Fe's Mössbauer splittings were mostly 1.6 to 3 times too large."}, "notes": ["The gradients are for atoms at rest. Vzz is the tensor's principal value of largest size. A coupling is the size of eQVzz/h, for the isotope's tabulated quadrupole moment Q (Stone, IAEA, INDC(NDS)-0833, 2021). A site's number counts its element's sites in the structure's order.", "Spin–orbit coupling is left out, which can move the gradients at and beside Pu. In our tests it moved some heavy elements' by next to nothing, and Bi's in Bi₂Se₃ by over half.", "The gradients are those of the magnetic state, whose order, uneven filling of the orbitals or slight distortion can give a site a gradient or an asymmetry that the structure's symmetry forbids. Where it makes a site's atoms differ, the largest is given. An NQR line leaves out the hyperfine field of that order, which would split it.", "The remaining notes are on the crystal's structure and ground state.", "With spin–orbit coupling a gap in r²SCAN+U is usually too narrow, so it needn't be nearer the real one than the gap without.", "r²SCAN+U can choose the wrong magnetic order, or give one to a crystal that really has none."], "caution": "Some of these results are doubtful; see the notes after them.", "values": {"sites": {"Li": {"Vzz_1e21_V_per_m2": 0.125, "asymmetry": 0.44, "Vzz_axis": "at 85° to its shortest bond (to O)", "isotope": "7Li", "quadrupole_coupling_size_MHz": 0.121, "highest_NQR_line_MHz": 0.062}, "Cd": {"Vzz_1e21_V_per_m2": -23.7, "asymmetry": 0.84}, "Pu": {"Vzz_1e21_V_per_m2": null}, "O1": {"Vzz_1e21_V_per_m2": -5.13, "asymmetry": 0.55, "isotope": "17O", "quadrupole_coupling_size_MHz": 3.18, "highest_NQR_line_MHz": 0.904}, "O2": {"Vzz_1e21_V_per_m2": 5.61, "asymmetry": 0.05, "isotope": "17O", "quadrupole_coupling_size_MHz": 3.47, "highest_NQR_line_MHz": 1.04}, "O3": {"Vzz_1e21_V_per_m2": 4.7, "asymmetry": 0.51, "isotope": "17O", "quadrupole_coupling_size_MHz": 2.91, "highest_NQR_line_MHz": 0.834}}}, "structure": {"cell": {"a": 6.485, "b": 9.843, "c": 7.645, "beta": 111.84}, "sites": [["Li", "4e", 0, 0.0421, 0.25], ["Cd", "4e", 0, 0.4436, 0.25], ["Pu", "4c", 0.25, 0.25, 0], ["O", "4e", 0, 0.6709, 0.25], ["O", "8f", 0.0341, 0.1792, 0.0723], ["O", "8f", 0.2372, 0.4325, 0.1256]], "relaxed_in": "r²SCAN+U (U = 1 eV on Pu)", "starting_structure": "a calculated one from the Alexandria database"}, "ground_state": {"method": "r²SCAN+U", "program": "dft", "energy_above_hull_meV_per_atom": 115, "magnetic_order": "antiferromagnetic"}, "notes_on_the_results": {"notes": ["In 10²¹ V/m², Vzz comes out as +112 (asymmetry 0.27) at Pu. That isn't given as a value, since the f shell may be partly filled, and this calculation can't be relied on for which of its orbitals are filled.", "Where the asymmetry is near 1, Vzz's sign and axis say little.", "The remaining notes are on the crystal's structure and ground state.", "The ground state's moments on plutonium are the spins alone, without the orbital moments that spin–orbit coupling brings. The real moments on plutonium, and their order, may be quite different, or they may vanish.", "The electrons with a U may settle in several states, and this is the lowest that a search found in this cell.", "The ground state's band edges weren't searched for again with spin–orbit coupling, so its gap with that may be too wide."]}, "run_times": {"this_property": ["r²SCAN+U single point with electric field gradients (32 atoms, 96 k-points, spin-polarised): 71 s on 16 vCPUs (Intel Xeon)."]}}